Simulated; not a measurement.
{"subject": "diamond with As on 3.12% of the C sites (5.5×10²¹ cm⁻³)", "series": ["Dopants on 3.12% of the C sites of diamond (5.5×10²¹ cm⁻³)", "As in diamond"], "host": {"name": "diamond", "space_group": "Fd-3m", "conventional_vectors_ang": {"a": [3.56, 0.0, 0.0], "b": [0.0, 3.56, 0.0], "c": [0.0, 0.0, 3.56]}, "about": "Its lattice was relaxed beforehand in our DFT code, with r²SCAN.", "conduction_edge_at": "0.73 of the way from Γ to X", "valence_edge_at": "Γ"}, "cell": {"about": "One neutral dopant in a periodic cell with the undoped lattice, so the dopants form an ordered array, all of them substitutional, with no pairs, clusters or compensating defects. It doesn't show whether so much can be dissolved, or how much of it would be active in a real sample. In particular, one neutral dopant can't form a negative DX centre by taking another's electron.", "formula": "C31As", "nearest_dopants_apart_ang": 6.2, "vectors_ang": [[-3.56, 3.56, 3.56], [3.56, -3.56, 3.56], [3.56, 3.56, -3.56]]}, "structure": {"method": "r²SCAN in VASP 6.6.1 (our patched build), on a k-mesh of 4×4×4, shifted off Γ, with our own optimiser. PBEsol first relaxed 6 starts with no symmetry in a cell of 64 atoms: the dopant on its site, with its neighbours moved out or in, with a bond broken in either of two ways, and shaken. r²SCAN then relaxed the lowest few there, each with the symmetry that it nearly had, and the best once more with no symmetry and a bond stretched. The lowest, and up to three others that might be lower at this concentration, were then relaxed in this cell. A form with less symmetry is taken only if it's lower by about 0.03 eV. In r²SCAN, a dopant whose valence differs from the replaced atom's began with a moment, and unless one is given lost it, or was lower without it. A hybrid's own relaxation, which wasn't run, might trap a carrier that this leaves free.", "site": "C site, beside 4 C", "point_group": "-43m", "keeps_the_site's_symmetry": true, "dopant's_move_ang": 0.0, "bonds_ang": ["C 1.767", "C 1.767", "C 1.767", "C 1.767"], "the_replaced_atom's_bonds_ang": ["C 1.541", "C 1.541", "C 1.541", "C 1.541"], "atoms_near_the_dopant_ang": ["As 0.000 0.000 0.000", "C -1.020 -1.020 -1.020", "C 1.020 1.020 -1.020", "C 1.020 -1.020 1.020", "C -1.020 1.020 1.020", "C 0.018 -1.814 1.814", "C 0.018 1.814 -1.814", "C -0.018 -1.814 -1.814", "C 1.814 0.018 -1.814", "C 1.814 -1.814 0.018", "C -1.814 0.018 1.814", "C 1.814 1.814 -0.018", "C 1.814 -0.018 1.814", "C -1.814 1.814 0.018", "C -0.018 1.814 1.814", "C -1.814 -0.018 -1.814", "C -1.814 -1.814 -0.018", "C -0.868 -2.677 0.868", "C 2.677 -0.868 -0.868", "C -0.868 0.868 -2.677", "C -2.677 -0.868 0.868", "C -2.677 0.868 -0.868", "C -0.868 2.677 -0.868", "C -0.868 -0.868 2.677", "C 2.677 0.868 0.868", "C 0.868 -0.868 -2.677", "C 0.868 -2.677 -0.868", "C 0.868 2.677 0.868", "C 0.868 0.868 2.677"]}, "lattice_strain": {"method": "r²SCAN in VASP 6.6.1 (our patched build): the doped cell's stress, less the undoped cell's and corrected for the plane waves' cutoff and the forces left on its atoms, over the host's stiffness. This is the strain that would free the cell, to first order, averaged over the dopant's orientations. It includes the free carriers' own effect. The bands below are at the undoped lattice, and the gap's further change is the undoped host's under this strain, in r²SCAN.", "known_error": "Against measured lattices, for 17 dopants in Si, Ge, diamond, GaAs, GaSb and two oxides, the median error in the strain over the dopants' density was 0.25 Å³, or 9%, with every sign right, which passed our check. In those oxides, Nb's in SrTiO₃ was 1% too large, and Sn's in In₂O₃ 37% too small. It has no layered host.", "mean_linear_strain_percent": 2.253, "linear_strain_over_the_dopants'_density_ang3": 4.06, "gap's_further_change_eV": -0.156}, "bands": {"method": "Each method is a self-consistent run in VASP 6.6.1 (our patched build) on the structure above, with a Gaussian smearing of 0.08 eV and no spin–orbit coupling. Our own script unfolds its orbitals by projecting them on the host's Bloch states. A doped cell's band edge is where most of the weight of the host's edge state has gone, so the dopant's own states may lie in the gap beyond it. Where the dopant splits degenerate states, an edge or valley is the mean of those that fold onto one k-point of the cell. Changes are from the same cell with no dopant, and an edge's own shift is against the mean potential at the cores of the host's atoms beyond the dopant's neighbours. A share on an atom is that of the weight within all the atoms' spheres. Carriers count as free where over half of their orbital (or 35%, if that gives a whole number of them) lies on the host's few states nearest the edge, or nearly all on its nearest dozen, and the edge itself holds some. Two filled orbitals that share one such state evenly count as one. The plane waves reach 430 eV, with the PAW files As_GW and C_GW. The undoped host's Fermi surface for that many carriers comes from fine k-meshes of its primitive cell, in the same method, at 0 K, and gives the rigid bands' values. The unfolded band's shift and slope at 4 pairs of k-points then give the values with the dopant, and those with the same carriers in a uniform background in its place. Those points lie away from the array's Bragg planes, on HSE06's surface for the nearest of 0.5, 1, 2 or 3 carriers in the cell. An ordered array also slows an orbital just by mixing in the host's states that it folds nearby, as a random alloy wouldn't. So the slope is divided by that which the same mixture of up to 14 of the nearest would have in the rigid bands. The Fermi level and the edges keep the array's repulsion between those states, except among nearly level ones, whose mean is taken. The optical mass is ne²/ε₀ωp², with ωp unscreened, so a measured plasma edge lies lower by about √ε∞. It has no enhancement by phonons. None of these functionals has the carriers' dynamical screening, which narrows a real doped crystal's gap, and only the hybrid has part of their exchange. The array folds host states near the conduction edge onto each other, and the dopant's self-consistent potential mixes them. The scattering potential is the root-mean-square matrix element between those that first become nearly level, about 0.34 eV from the edge and 1.25 Å⁻¹ apart, times the cell's volume. Where a second band is nearly level at the same wavevector, the mean includes the element with it too, which may be zero by symmetry. In the Born approximation the rate of scattering between them goes as its square. It isn't a mobility, and says nothing of scattering between other states. It's left out where the dopant mixes them strongly with further levels.", "known_error": "The masses missed our check against measured plasma energies: for 10 pairs of host and dopant, HSE06's median error was 32%, and the meta-GGAs' 19 to 34%. In HSE06, Mo in In₂O₃ got no mass, and counts as a miss. P in Ge was within 1%, Sn in In₂O₃ about 10% too light, C in GaAs 45% too heavy, and Nb in SrTiO₃ 65% too light. Two labs' masses for Al in ZnO themselves differ by a factor of 1.8. The rise of the absorption edge, or of the Fermi level over the valence edge, missed our check: for 10 donors in oxides and GaN, HSE06's was always above the measured one, by a median of 0.24 eV, or 82%, and the meta-GGAs' by 0.23 to 0.29 eV. It had the right order in 39 of the 41 pairs of one lab's samples that differ by over 0.05 eV. The gap's narrowing by carriers missed our check: for Si in β-Ga₂O₃ and Zn in GaAs, HSE06 gave only about 12% of that inferred from measurements, and the meta-GGAs about 5%. In our tests on F in ZnO and Al in Si, a cutoff of 620 eV with finer grids moved the meta-GGAs' change of gap, Fermi level and mass by at most 1%. For Al in 54 atoms of Si, a finer k-mesh moved HSE06's by 3%, 1% and under 1%. The array's shape matters. For 147 dopants in two shapes of cell, scaled to one concentration, r²SCAN's change of gap differed by a median of 0.012 eV (28% of it), and for one in ten by over 0.04 eV, or more than its own size. Between two shapes of cell, for 120 donors and acceptors in r²SCAN, the dopant's effect on the Fermi level differed by a median of 0.006 eV (2% of its depth), and for one in ten by over 0.04 eV (9%). Its effect on the mass differed by under 4% of the mass for nine in ten.", "HSE06, a screened hybrid": {"k_mesh": "3×3×3, through Γ", "spin": "It was run without spin.", "outcome": "Each dopant gives 1 free electron to the host's conduction band, or 5.5×10²¹ cm⁻³.", "undoped_gap_eV": 5.296, "gap_change_eV": -0.477, "conduction_edge": {"shift_eV": -0.471, "weight_kept_percent": 95, "on_the_dopant_percent": 15.0}, "valence_edge": {"shift_eV": 0.006, "weight_kept_percent": 95, "on_the_dopant_percent": 5.0}, "free_electrons": {"with_the_dopant": {"fermi_level_above_the_conduction_edge_eV": 0.617, "fermi_level_above_the_valence_edge_eV": 5.436, "optical_mass_in_electron_masses": 0.479, "unscreened_plasma_energy_eV": 3.99}, "undoped_in_a_uniform_background": {"gap_change_eV": -0.117, "fermi_level_above_the_conduction_edge_eV": 0.67, "optical_mass_in_electron_masses": 0.453, "unscreened_plasma_energy_eV": 4.11}, "undoped_with_rigid_bands": {"fermi_level_above_the_conduction_edge_eV": 0.654, "optical_mass_in_electron_masses": 0.466, "unscreened_plasma_energy_eV": 4.05, "states_at_the_fermi_level_per_eV_cm3": 1.5e+22}}, "band_at_the_fermi_surface": {"slope_over_the_undoped_band's": 0.97, "at_each_pair_of_k_points": [0.96, 0.98, 0.98, 0.97], "with_only_the_seven_nearest_put_down_to_the_array": 0.96, "with_the_array's_own_slowing": 0.94, "weight_kept_percent": 91, "on_the_dopant_percent": 15.0, "mostly_in_its_shell": "d", "on_the_replaced_atom_when_undoped_percent": 3.1}, "scattering_potential_for_electrons_eV_ang3": 15.0, "notes": ["The dopant's effect on the Fermi level's depth is uncertain. Against the uniform background it's -0.05 eV by the sampled k-points, but -0.11 eV by the two cells' own k-meshes, of a depth of 0.62 eV."]}, "r²SCAN, a meta-GGA": {"k_mesh": "6×6×6, shifted off Γ", "spin": "It was run without spin.", "outcome": "Each dopant gives 1 free electron to the host's conduction band, or 5.5×10²¹ cm⁻³.", "undoped_gap_eV": 4.331, "gap_change_eV": -0.353, "conduction_edge": {"shift_eV": -0.358, "weight_kept_percent": 96, "on_the_dopant_percent": 14.0}, "valence_edge": {"shift_eV": -0.005, "weight_kept_percent": 95, "on_the_dopant_percent": 4.8}, "free_electrons": {"with_the_dopant": {"fermi_level_above_the_conduction_edge_eV": 0.597, "fermi_level_above_the_valence_edge_eV": 4.575, "optical_mass_in_electron_masses": 0.49, "unscreened_plasma_energy_eV": 3.95}, "undoped_in_a_uniform_background": {"gap_change_eV": -0.029, "fermi_level_above_the_conduction_edge_eV": 0.643, "optical_mass_in_electron_masses": 0.465, "unscreened_plasma_energy_eV": 4.05}, "undoped_with_rigid_bands": {"fermi_level_above_the_conduction_edge_eV": 0.642, "optical_mass_in_electron_masses": 0.466, "unscreened_plasma_energy_eV": 4.05, "states_at_the_fermi_level_per_eV_cm3": 1.5e+22}, "rigid_bands'_change_with_spin_orbit_coupling": {"fermi_level's_depth_eV": 0.0, "optical_mass_percent": 0}}, "band_at_the_fermi_surface": {"slope_over_the_undoped_band's": 0.95, "at_each_pair_of_k_points": [0.93, 0.95, 0.96, 0.95], "with_only_the_seven_nearest_put_down_to_the_array": 0.94, "with_the_array's_own_slowing": 0.92, "weight_kept_percent": 92, "on_the_dopant_percent": 14.0, "mostly_in_its_shell": "d", "on_the_replaced_atom_when_undoped_percent": 3.1}, "scattering_potential_for_electrons_eV_ang3": 14.0, "notes": ["The dopant's effect on the Fermi level's depth is uncertain, as another method's note shows."]}, "TASK, a meta-GGA made for band gaps": {"k_mesh": "6×6×6, shifted off Γ", "spin": "It was run without spin.", "outcome": "Each dopant gives 1 free electron to the host's conduction band, or 5.5×10²¹ cm⁻³.", "undoped_gap_eV": 4.302, "gap_change_eV": -0.349, "conduction_edge": {"shift_eV": -0.348, "weight_kept_percent": 96, "on_the_dopant_percent": 13.0}, "valence_edge": {"shift_eV": 0.002, "weight_kept_percent": 95, "on_the_dopant_percent": 4.7}, "free_electrons": {"with_the_dopant": {"fermi_level_above_the_conduction_edge_eV": 0.63, "fermi_level_above_the_valence_edge_eV": 4.583, "optical_mass_in_electron_masses": 0.455, "unscreened_plasma_energy_eV": 4.1}, "undoped_in_a_uniform_background": {"gap_change_eV": -0.037, "fermi_level_above_the_conduction_edge_eV": 0.674, "optical_mass_in_electron_masses": 0.434, "unscreened_plasma_energy_eV": 4.19}, "undoped_with_rigid_bands": {"fermi_level_above_the_conduction_edge_eV": 0.674, "optical_mass_in_electron_masses": 0.435, "unscreened_plasma_energy_eV": 4.19, "states_at_the_fermi_level_per_eV_cm3": 1.4e+22}}, "band_at_the_fermi_surface": {"slope_over_the_undoped_band's": 0.96, "at_each_pair_of_k_points": [0.93, 0.96, 0.96, 0.96], "with_only_the_seven_nearest_put_down_to_the_array": 0.95, "with_the_array's_own_slowing": 0.93, "weight_kept_percent": 93, "on_the_dopant_percent": 14.0, "mostly_in_its_shell": "d", "on_the_replaced_atom_when_undoped_percent": 3.1}, "scattering_potential_for_electrons_eV_ang3": 14.0, "notes": ["The dopant's effect on the Fermi level's depth is uncertain. Against the uniform background it's -0.04 eV by the sampled k-points, but -0.01 eV by the two cells' own k-meshes, of a depth of 0.63 eV."]}, "LAK, a meta-GGA made for gaps and bonding": {"k_mesh": "6×6×6, shifted off Γ", "spin": "It was run without spin.", "outcome": "Each dopant gives 1 free electron to the host's conduction band, or 5.5×10²¹ cm⁻³.", "undoped_gap_eV": 4.751, "gap_change_eV": -0.384, "conduction_edge": {"shift_eV": -0.371, "weight_kept_percent": 96, "on_the_dopant_percent": 14.0}, "valence_edge": {"shift_eV": 0.012, "weight_kept_percent": 95, "on_the_dopant_percent": 5.0}, "free_electrons": {"with_the_dopant": {"fermi_level_above_the_conduction_edge_eV": 0.585, "fermi_level_above_the_valence_edge_eV": 4.952, "optical_mass_in_electron_masses": 0.486, "unscreened_plasma_energy_eV": 3.97}, "undoped_in_a_uniform_background": {"gap_change_eV": -0.03, "fermi_level_above_the_conduction_edge_eV": 0.633, "optical_mass_in_electron_masses": 0.46, "unscreened_plasma_energy_eV": 4.07}, "undoped_with_rigid_bands": {"fermi_level_above_the_conduction_edge_eV": 0.633, "optical_mass_in_electron_masses": 0.461, "unscreened_plasma_energy_eV": 4.07, "states_at_the_fermi_level_per_eV_cm3": 1.5e+22}}, "band_at_the_fermi_surface": {"slope_over_the_undoped_band's": 0.95, "at_each_pair_of_k_points": [0.93, 0.95, 0.95, 0.95], "with_only_the_seven_nearest_put_down_to_the_array": 0.94, "with_the_array's_own_slowing": 0.92, "weight_kept_percent": 92, "on_the_dopant_percent": 15.0, "mostly_in_its_shell": "d", "on_the_replaced_atom_when_undoped_percent": 3.1}, "scattering_potential_for_electrons_eV_ang3": 14.0, "notes": ["The dopant's effect on the Fermi level's depth is uncertain. Against the uniform background it's -0.05 eV by the sampled k-points, but +0.01 eV by the two cells' own k-meshes, of a depth of 0.59 eV."]}, "agreement": "The methods agree on the number of free carriers. At the undoped lattice the gap narrows in HSE06, r²SCAN, TASK and LAK. Against the rigid bands', the optical mass changes by no more than 8% in HSE06, r²SCAN, TASK and LAK."}, "run_times": ["PBEsol relaxation of a doped cell in VASP, 6 runs (64 atoms): 78 to 196 s each on 8 vCPUs (AMD EPYC, Intel Xeon).", "r²SCAN relaxation of a doped cell in VASP, 2 runs (32 to 64 atoms): 123 to 284 s each on 8 vCPUs (AMD EPYC, Intel Xeon).", "r²SCAN relaxation of a doped cell in VASP (64 atoms): 920 s on 32 vCPUs (AMD EPYC).", "r²SCAN bands of the doped cell in VASP (32 atoms): 194 s on 8 vCPUs (AMD EPYC).", "r²SCAN stress of the doped cell in VASP (32 atoms): 185 s on 8 vCPUs (AMD EPYC).", "r²SCAN stress of the undoped cell in VASP (32 atoms): 133 s on 8 vCPUs (AMD EPYC).", "r²SCAN bands of the undoped cell in VASP (32 atoms): 148 s on 16 vCPUs (AMD EPYC).", "r²SCAN bands of the undoped cell with carriers in a uniform background in VASP (32 atoms): 148 s on 8 vCPUs (AMD EPYC).", "TASK bands of the doped cell in VASP (32 atoms): 139 s on 8 vCPUs (AMD EPYC).", "TASK bands of the undoped cell in VASP (32 atoms): 151 s on 16 vCPUs (AMD EPYC).", "TASK bands of the undoped cell with carriers in a uniform background in VASP (32 atoms): 164 s on 8 vCPUs (AMD EPYC).", "LAK bands of the doped cell in VASP (32 atoms): 151 s on 8 vCPUs (AMD EPYC).", "LAK bands of the undoped cell in VASP (32 atoms): 89 s on 16 vCPUs (AMD EPYC).", "LAK bands of the undoped cell with carriers in a uniform background in VASP (32 atoms): 126 s on 8 vCPUs (AMD EPYC).", "HSE06 bands of the doped cell in VASP (32 atoms): 545 s on 16 vCPUs (AMD EPYC).", "HSE06 bands of the undoped cell in VASP (32 atoms): 413 s on 32 vCPUs (AMD EPYC).", "HSE06 bands of the undoped cell with carriers in a uniform background in VASP (32 atoms): 297 s on 32 vCPUs (AMD EPYC)."]}